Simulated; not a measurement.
{"formula": "FrK2CoO2", "space_group": "I4/mmm", "property": "refractive index and optical absorption", "method": {"name": "r²SCAN by independent particles, moved to HSE06's gap, without excitons, local fields, phonons or spin–orbit coupling", "program": "dft", "known_error": "We have no test on magnets, and in our tests on 54 other crystals with direct gaps over 1.2 eV, it missed the refractive index measured below the gap by 3% on average."}, "notes": ["The onsets share the error of HSE06's gap. In our tests on 44 magnetic insulators of 3d metals, HSE06 missed the measured gap, mostly an edge of absorption, by 0.7 eV on average, and was usually too wide.", "The remaining notes are on the crystal's structure and ground state.", "Nearly all the compounds of Fr from which the hull is built are copies of like elements' compounds, so a missing competing phase is likelier than usual.", "r²SCAN can choose the wrong magnetic order, or give one to a crystal that really has none."], "caution": "Some of these results are doubtful; see the notes after them.", "values": {"refractive_index_at_long_wavelengths": 1.97, "electronic_permittivity": 3.87, "refractive_index_at_589_nm": 2.11, "refractive_index_at_589_nm_by_polarisation": {"across c": 2.21, "along c": 1.9}, "birefringence_at_long_wavelengths": 0.181, "birefringence_at_589_nm": 0.329, "abbe_number": null, "onset_of_direct_absorption_at_1_per_μm_eV": 2.49, "onset_above_band_gap_eV": 0.0, "onset_of_direct_absorption_at_10_per_μm_eV": 3.71, "direct_absorption_at_589_nm_per_μm": 0, "efficiency_of_an_ideal_solar_cell_0.5_μm_thick_by_direct_absorption_percent": 12.5}, "structure": {"cell": {"a": 5.252, "c": 9.967}, "sites": [["Fr", "2a", 0, 0, 0], ["K", "4d", 0, 0.5, 0.25], ["Co", "2b", 0, 0, 0.5], ["O", "4e", 0, 0, 0.3249]], "relaxed_in": "r²SCAN", "starting_structure": "a guess, made by putting other elements into another crystal's structure, with its cell estimated from like compounds, by learned potentials and a fit to DFT's volumes"}, "ground_state": {"method": "r²SCAN", "program": "dft", "energy_above_hull_meV_per_atom": 0, "magnetic_order": "antiferromagnetic"}, "notes_on_the_results": {"notes": ["Every transition is moved up by 1.33 eV, which makes the least direct gap 2.49 eV, as in HSE06. That is also its band gap.", "The transition across r²SCAN's least direct gap is weak: its Kane energy 2|p|²/m is 0.12 eV, as a mean over polarisations (0.18 across c and 0.00 along c). The first transition at that point whose mean Kane energy is 1 eV or more lies 1.22 eV higher.", "Some polarisation reaches 1 per μm at 2.49 eV, and at 3.75 eV all of them do, a spread of 1.26 eV. By axis, it is first reached at 2.49 eV across c and 3.75 eV along c.", "Up to 9 eV, the mean ε₂, smoothed by 0.1 eV, has peaks of 1.4 at 2.8 eV, 3.7 at 4.5 eV, 7.0 at 6.3 eV and 3.2 at 8.4 eV.", "The mean index rises by 0.2760 from 656 to 486 nm, for an Abbe number of 4.0, which doesn't count, since the crystal absorbs at or near those wavelengths.", "Sunlight (AM1.5G) offers 6.3 mA/cm² above the band gap of 2.49 eV, of which a film 500 nm thick on a mirror, with no reflection at its front, absorbs 6.2. With only the radiative loss of a perfect absorber with that gap, a film's efficiency would be 12.5%. That is as uncertain as the absorption near the edge.", "The shift exceeds the gap that it corrects, so the strength of the absorption near the edge is uncertain. Where that absorption is strong, the index is uncertain too, even at long wavelengths. In a magnet one shift for all transitions is crude, and those within an ion's own shell, which colour many such crystals, are missing.", "The order of its spins splits polarisations that the given structure makes alike, so the spread of the onsets is unsure, and the birefringence may owe something to that order.", "The remaining notes are on the crystal's structure and ground state.", "In rougher runs, whose k-points may differ, another magnetic order lies only 0.2 meV per Co above the one that is given, and has a gap in r²SCAN that is about 0.3 eV wider.", "Without a U, the gap in r²SCAN of a compound with moments on an open d shell can be several times too narrow."]}, "run_times": {"this_property": ["HSE06 single point with band energies (12 atoms, 30 k-points, bands at 7 k-points, spin-polarised): 39 s on 32 vCPUs (Intel Xeon).", "r²SCAN single point with independent-particle optics, 2 runs (12 atoms, 144 k-points, spin-polarised): 38 s (1 k-point for the optics, 28 empty bands) and 10 min (62 empty bands, k·p interpolation between the k-points) on 16 vCPUs (Intel Xeon).", "Together these used 3.2 vCPU-hours."]}}